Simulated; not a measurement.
{"material": "amorphous Sn₆₂In₂₄Ga₈Si₆ oxide", "family": "amorphous oxide semiconductors", "design": {"base": "Sn", "second": "Ga", "second_percent": 8, "third": "Si", "third_percent": 6, "fourth": "In", "fourth_percent": 24}, "nominal_atomic_percent": {"Ga": 2.82, "In": 8.45, "O": 64.79, "Si": 2.11, "Sn": 21.83}, "method": "One cell of this glass, which learned potentials quenched from the melt and DFT then relaxed. One cell's values scatter about the glass's. Springs kept the hot anions from pairing. So fast a quench leaves more disorder than a real glass has, and the composition may really crystallise or unmix. VASP then calculated the cells in r²SCAN+rVV10 at one k-point, without spin. A cell counts as relaxed if no force is over 0.15 eV/Å. A learned potential proposes how the ions follow a strain or a field, and directions in which it slides are pinned. That can leave one cell's modulus a fifth too high. The moduli are Voigt's averages, an upper bound. Neighbours are counted within 1.32 times the cation's usual distance to its three nearest anions, and their means are over the cations. The mean bond length averages each kind of bond's median. The formation energy is from the elements' crystals and molecules, whose runs had their own cutoff and k-meshes, with no correction. The electrons' responses are plain r²SCAN's. ε∞ is from our DFT code, by perturbation theory on a 3×3×3 mesh, with the cells as VASP had relaxed them. The ions' part of κ is VASP's, with Born charges from a finite field at one k-point. The spectrum is VASP's, of independent electrons on a 3×3×3 mesh, with the empty bands raised by HSE06's shift. Tauc's line is fitted where α is 30,000 to 200,000 per cm, and no gap is given where it ends well below the cells' lowest transitions. The index is at 633 nm, from our DFT code's ε∞, with that spectrum's dispersion.", "check_against_measurements": {"summary": "Against measurements on dense films and bulk glasses of oxides and oxynitrides, this method's mean error, and its root-mean-square error in a change, were: density 1% low and 5% (45 cases); Young's modulus 18% low and 21% (29 cases); index 1% high and 3% (34 cases); dielectric constant κ 3% low and 37% (76 cases); Tauc gap 13% low and 23% (31 cases, and 1 with no value). Over amorphous materials of all sorts, they were 1% high and 2% for 50 bond lengths, and 1% high and 13% for 53 coordination numbers. No formation energy or thermal conductivity was compared. Those cases had ε∞ from VASP's finite field at one k-point, so the index and κ with our DFT code's ε∞ haven't been compared with measurements.", "properties": {"density": {"bar": "met", "least_change_taken_as_resolved": "12%"}, "Young's modulus": {"bar": "missed, with an error in a change of 21% (23% among films), against a bar of 11% and 64% for predicting no change", "least_change_taken_as_resolved": "26%"}, "refractive index": {"bar": "missed, with an error in a change of 4.1% among films, against a bar of 3.5% and 19% for predicting no change", "least_change_taken_as_resolved": "7%"}, "dielectric constant κ": {"bar": "missed, with an error in a change of 37% (45% among films), against a bar of 15% and 90% for predicting no change", "least_change_taken_as_resolved": "57%"}, "mean bond length": {"bar": "missed, with an error in a change of 2.7% among films, against a bar of 2% and 22% for predicting no change", "least_change_taken_as_resolved": "4%"}, "mean coordination number": {"bar": "missed, with an error in a change of 13% (15% among films), against a bar of 10% and 69% for predicting no change", "least_change_taken_as_resolved": "17%"}}}, "atoms_in_the_cell": {"Ga": 2, "In": 8, "O": 65, "Si": 3, "Sn": 22}, "density_g_per_cm3": 6.062, "youngs_modulus_gpa": 102.842, "mean_coordination": 5.429, "mean_bond_length_angstrom": 2.055, "formation_energy_ev_per_atom": -1.84, "static_dielectric_constant": 12.796, "refractive_index": 2.058, "bulk_modulus_gpa": 94.555, "shear_modulus_gpa": 38.993, "electronic_dielectric_constant": 4.035, "hse06_gap_between_levels_at_gamma_ev": 2.424, "failures": [], "structure_from_the_learned_potential": {"cubic_cell_side_angstrom": 10.967, "positions_angstrom": {"Ga": [[0.777, 6.065, 1.327], [1.005, 2.039, 2.152]], "In": [[8.219, 1.128, 10.06], [3.659, 7.145, 2.063], [4.805, 10.137, 6.811], [7.465, 1.716, 5.757], [9.441, 8.848, 1.356], [2.225, 2.14, 6.988], [9.164, 3.707, 0.945], [7.999, 8.843, 5.113]], "O": [[0.671, 3.582, 6.518], [8.356, 6.884, 7.385], [0.673, 1.008, 5.208], [2.011, 2.894, 0.948], [8.251, 7.304, 2.001], [8.736, 10.636, 5.699], [0.78, 6.529, 7.105], [2.613, 8.997, 2.668], [4.064, 4.702, 10.966], [10.274, 5.249, 2.032], [3.46, 8.369, 6.382], [9.704, 4.734, 4.971], [8.917, 2.091, 4.293], [4.305, 3.552, 8.624], [8.148, 9.781, 10.754], [9.799, 7.383, 4.842], [9.398, 2.155, 6.783], [9.061, 0.047, 8.537], [5.388, 5.789, 2.62], [1.184, 3.201, 3.726], [6.31, 5.191, 8.363], [9.266, 10.205, 2.879], [6.059, 2.308, 7.156], [0.348, 7.872, 1.623], [10.211, 2.229, 2.05], [4.717, 8.201, 9.162], [7.952, 1.809, 0.974], [2.721, 6.239, 5.036], [6.623, 1.658, 3.353], [3.416, 3.581, 5.884], [9.752, 4.873, 8.154], [5.865, 3.412, 1.186], [2.111, 8.758, 8.83], [3.12, 6.288, 8.786], [4.993, 6.196, 6.341], [7.849, 4.977, 10.686], [4.11, 3.459, 3.239], [2.726, 7.685, 0.142], [0.922, 9.436, 5.47], [10.626, 9.196, 7.607], [3.639, 10.864, 4.753], [5.437, 7.962, 1.048], [9.861, 7.538, 10.112], [4.181, 1.643, 10.654], [6.436, 3.885, 5.162], [8.005, 4.402, 2.691], [6.605, 9.532, 3.387], [3.624, 0.731, 7.618], [5.862, 10.626, 8.837], [6.07, 0.18, 5.517], [0.596, 1.096, 7.946], [9.683, 2.701, 10.029], [5.679, 10.621, 0.646], [7.344, 6.911, 4.432], [10.866, 10.025, 0.038], [3.032, 10.345, 0.053], [7.126, 7.562, 9.509], [4.608, 7.794, 4.045], [4.064, 0.926, 2.131], [1.627, 3.185, 8.85], [2.282, 5.623, 2.411], [6.639, 2.439, 9.663], [1.224, 0.202, 2.344], [6.313, 8.677, 6.557], [0.894, 5.342, 10.648]], "Si": [[3.163, 7.736, 9.516], [4.0, 7.154, 5.39], [4.209, 0.278, 0.618]], "Sn": [[3.907, 3.034, 1.272], [5.064, 1.549, 8.773], [5.989, 4.244, 10.214], [2.644, 4.483, 4.163], [6.162, 9.131, 10.399], [10.623, 2.988, 8.316], [9.987, 6.077, 6.429], [1.859, 10.395, 4.057], [8.6, 1.045, 2.642], [6.375, 7.574, 2.797], [8.691, 6.167, 9.321], [2.477, 4.677, 9.707], [10.352, 0.109, 6.712], [9.803, 9.4, 9.416], [10.572, 2.846, 5.027], [5.333, 0.129, 3.656], [5.201, 4.093, 6.771], [6.16, 3.952, 3.18], [1.579, 9.38, 0.966], [9.01, 6.005, 3.456], [6.219, 7.138, 7.747], [1.452, 8.334, 7.017]]}}, "structure_relaxed_by_dft": {"cubic_cell_side_angstrom": 10.951, "positions_angstrom": {"Ga": [[0.787, 6.068, 1.317], [1.013, 2.031, 2.11]], "In": [[8.034, 1.091, 9.976], [3.656, 7.15, 2.097], [4.637, 10.119, 6.516], [7.48, 1.637, 5.771], [9.453, 8.854, 1.419], [2.365, 2.267, 7.185], [9.18, 3.673, 0.903], [7.949, 8.811, 5.151]], "O": [[0.7, 3.518, 6.504], [8.278, 6.864, 7.354], [0.507, 0.906, 5.02], [2.0, 2.934, 0.911], [8.27, 7.283, 2.023], [8.689, 10.589, 5.766], [0.765, 6.447, 7.112], [2.61, 8.991, 2.685], [4.072, 4.664, 10.84], [10.29, 5.211, 2.02], [3.408, 8.307, 6.367], [9.733, 4.704, 4.948], [8.851, 2.112, 4.269], [4.029, 3.402, 8.368], [8.183, 9.73, 10.829], [9.813, 7.36, 4.842], [9.395, 2.117, 6.749], [9.144, 0.085, 8.546], [5.374, 5.755, 2.656], [1.184, 3.162, 3.694], [6.133, 5.2, 8.411], [9.258, 10.216, 2.93], [6.067, 2.277, 7.135], [0.363, 7.871, 1.658], [10.193, 2.221, 2.041], [4.731, 8.333, 9.186], [7.93, 1.793, 0.927], [2.697, 6.193, 5.004], [6.581, 1.665, 3.257], [3.443, 3.536, 5.779], [9.697, 4.85, 8.122], [5.869, 3.453, 1.19], [2.089, 8.766, 8.835], [3.187, 6.351, 8.773], [4.99, 6.185, 6.326], [7.926, 5.064, 10.704], [4.113, 3.454, 3.189], [2.758, 7.702, 0.165], [0.953, 9.444, 5.538], [10.583, 9.117, 7.606], [3.619, 10.818, 4.661], [5.478, 7.865, 1.042], [9.911, 7.549, 10.083], [4.229, 1.625, 10.646], [6.443, 3.878, 5.169], [7.998, 4.397, 2.657], [6.607, 9.472, 3.387], [3.7, 0.625, 7.661], [6.216, 10.841, 9.221], [6.032, 0.193, 5.402], [0.685, 1.075, 7.842], [9.577, 2.665, 9.966], [5.591, 10.514, 0.91], [7.351, 6.861, 4.46], [10.884, 10.031, 0.062], [3.024, 10.345, 0.022], [7.116, 7.553, 9.526], [4.602, 7.783, 4.056], [3.964, 0.989, 2.13], [1.496, 3.198, 8.955], [2.302, 5.594, 2.372], [6.592, 2.627, 9.612], [1.228, 0.188, 2.285], [6.245, 8.73, 6.613], [0.89, 5.442, 10.579]], "Si": [[3.191, 7.8, 9.526], [3.973, 7.104, 5.376], [4.176, 0.283, 0.651]], "Sn": [[3.904, 3.052, 1.225], [5.103, 1.559, 8.77], [6.074, 4.376, 10.321], [2.64, 4.439, 4.117], [6.214, 9.138, 10.506], [10.555, 2.928, 8.276], [9.937, 6.047, 6.414], [1.786, 10.393, 4.04], [8.577, 1.059, 2.61], [6.391, 7.512, 2.819], [8.729, 6.218, 9.29], [2.443, 4.734, 9.628], [10.394, 0.044, 6.665], [9.829, 9.428, 9.437], [10.564, 2.797, 4.996], [5.333, 0.111, 3.516], [5.185, 4.07, 6.738], [6.169, 3.911, 3.193], [1.595, 9.374, 0.971], [9.031, 5.968, 3.441], [6.141, 7.167, 7.79], [1.424, 8.258, 7.048]]}}, "run_times": ["r²SCAN response to a field in our DFT code, 4 runs (100 to 102 atoms): 29 to 39 s each on one H100."]}